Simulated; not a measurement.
{"formula": "Ba2Ho(BO3)2Cl", "space_group": "P2_1/m", "property": "point defect", "of": {"defect": "Be on B's site", "site": ["B", "2e", 0.7898, 0.25, 0.9278]}, "method": {"name": "r²SCAN supercell at one k-point, searched from several starting structures in PBEsol, corrected for its size, and set against HSE06's band edges", "program": "VASP 6.6.1, with our DFT code for the band edges and the permittivity, and pydefect 0.10.1 for the correction", "known_error": "Twenty-four acceptors' levels were 0.26 eV from measured ones on average, and mostly too deep; formation energies were 0.5 eV off for Schottky and Frenkel pairs, nearly all in halides, and a like calculation of neutral oxygen vacancies was 0.8 eV off."}, "notes": ["Only the nearest neighbours are listed, so longer bonds may be left out.", "The remaining notes are on the crystal's structure and ground state.", "Ho is calculated as trivalent, with its 4f electrons held in the core, so their moment and levels are left out. Its PAW file is pslibrary's, regenerated with an added f projector that was set by agreement with VASP.", "The gap in r²SCAN is usually too narrow, but the 4f levels that are left out, above all Pr's and Tb's, can really lie inside a wide gap, and make the real one narrower still."], "caution": "Some of these results are doubtful; see the notes after them.", "values": {"stable_charges": null, "transition_levels": null, "formation_energy_with_fermi_level_at_valence_band_top_eV": null, "formation_energy_with_fermi_level_in_mid_gap_eV": null}, "structure": {"cell": {"a": 6.412, "b": 5.297, "c": 11.283, "beta": 96.17}, "sites": [["Ba", "2e", 0.0915, 0.25, 0.205], ["Ba", "2e", 0.3433, 0.25, 0.5757], ["Ho", "2e", 0.3484, 0.25, 0.9138], ["B", "2e", 0.6232, 0.25, 0.2733], ["B", "2e", 0.7898, 0.25, 0.9278], ["O", "2e", 0.4761, 0.25, 0.3531], ["O", "2e", 0.9938, 0.25, 0.9075], ["O", "4f", 0.2921, 0.5272, 0.764], ["O", "4f", 0.3255, 0.5303, 0.0649], ["Cl", "2e", 0.8513, 0.25, 0.5869]], "relaxed_in": "r²SCAN", "starting_structure": "a measured one from the Crystallography Open Database"}, "ground_state": {"method": "r²SCAN", "program": "our DFT code", "energy_above_hull_meV_per_atom": 0, "magnetic_order_without_4f_moments": "none"}, "notes_on_the_results": {"notes": ["Charges from +1 to −1 were calculated, in a supercell of 96 atoms whose images lie 12.4 Å apart. There, at one mean-value k-point, away from Γ, VASP relaxed ten defect structures with PBEsol, and then, with r²SCAN, the best at each charge that the defect held. A relaxation stops, often at its first step in the second functional, once it is predicted to gain under 4 meV more in the first or 8 meV in the second, and that gain is counted. One that runs out of steps may have up to 50 meV left. The size correction (after Kumagai and Oba) uses a static permittivity of 9.4 to 12.7 by axis. Of two sites it is on the one that is lowest at a charge of −1, by 0.14 eV in PBEsol. Its other charges were started only there, and on another site its levels may differ.", "The band edges are HSE06's, by our DFT code, 5.8 eV apart. Aligned by the mean electrostatic potential, HSE06's valence-band top lies 0.81 eV below r²SCAN's, and its conduction-band bottom 0.29 eV above r²SCAN's, whose gap is 4.72 eV with the supercell's settings. The 4f electrons of Ho are held in the core, so any band edge, level or trapping that they would bring is left out. Unless it is said below, a deep level stays put while those edges move, so its depth changes by that edge's shift.", "The defect's levels aren't settled, since at a charge of 0 a run didn't finish or didn't settle.", "The study goes on without counting those runs of the defect, so none of the numbers below is settled. As the Fermi level rises through the gap, the defect's charge goes from 0 to −1. (0/−1) lies 1.50 eV above the valence-band top and 4.32 eV below the conduction-band bottom: its hole traps itself on a single O (one with 3 Ba, 1 Be and 1 Ho neighbours). That comes from the closed shell's own orbital, counted from the band edge, which avoids the self-interaction that spreads such a carrier. This level moves with that edge, so HSE06's shift is no part of its depth. A missing state could only deepen the acceptor level.", "At a charge of −1, it has 3 O at 1.49 to 1.53 Å, where B had 3 O at 1.35 to 1.39 Å. At a charge of 0 the defect has the trapped hole. 79% of its orbital is on one O. The O's bond to Be, of 1.49 Å, lengthens by 0.02 Å, its bond to Ho, of 2.14 Å, lengthens by 0.18 Å, and its 3 bonds to Ba, of 2.87 to 3.34 Å, change by between −0.35 and +0.40 Å. The O moves 0.40 Å relative to those neighbours.", "Formation energy, not settled: 0.27 eV with the Fermi level in mid-gap (1.68 eV at the valence-band top and −2.64 eV at the conduction-band bottom), under the conditions of growth that favour the defect most, with chemical potentials, counted from the elements at 0 K, of −4.86 eV for Be and −5.70 eV for B, in equilibrium with O₂ gas at 1000 K and 1 bar, solid BeO from the Materials Project, solid Ho₂O₃ from the Materials Project and solid Ba₂(BO₃)Cl (structure by analogy). Where the energy is below zero, the defect would form until it had moved the Fermi level.", "At a charge of 0 the defect can capture an electron from the conduction-band bottom, which frees 4.32 eV. Its luminescence isn't settled, since its levels aren't, so these numbers are only for information. The atoms then move, by 5.3 amu^½ Å in mass-weighted distance, and give 1.40 eV to phonons, so the emission peaks at 2.92 eV. Of that relaxation, 0.39 eV is the correction for the cell's size, mostly for the ions' polarisation beyond it. The motion and its forces are only those within the cell. By the forces that set off that motion, the phonons' mean energy is 61 meV, and so the Huang–Rhys factor is 23. That makes the band 0.69 eV wide at half its height in the cold, and 0.75 eV at 300 K. The two states' parabolas cross 1.5 eV up, which is the classical barrier to capture without light. Any error in HSE06's gap passes into these energies.", "At a charge of 0 at least one starting structure didn't settle, or rearranged the whole cell, and is left out."]}, "run_times": {"this_property": ["Our DFT code, r²SCAN single point (24 atoms, 24 k-points): 29 s on 4 vCPUs (Intel Xeon).", "Our DFT code, HSE06 single point with band energies (24 atoms, 18 k-points, bands at 1 k-point): 70 s on 16 vCPUs (AMD EPYC).", "Our DFT code, r²SCAN single point with band energies (24 atoms, 64 k-points, bands at 4 k-points): 10 s on 16 vCPUs (AMD EPYC).", "Our DFT code, r²SCAN DFPT Γ-point phonons, permittivity and Born charges with their ground state (24 atoms, 24 k-points): 9.2 min on 16 vCPUs (AMD EPYC).", "pydefect, finite-size charge corrections, 16 runs: 2 to 6 s each on 4 vCPUs, summing to 43 s.", "Its runs, timed or not, include those on the perfect crystal, and any on an element, but not those behind its hull of competing phases."]}}